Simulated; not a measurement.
{"material": "amorphous Zr₅₀Bi₂₈Ti₂₂ oxide", "nominal_atomic_percent": {"Bi": 9.79, "O": 65.03, "Ti": 7.69, "Zr": 17.48}, "how_its_cells_were_made": "The learned potential PET-MAD-S 1.6 cooled 6 melts of about 102 atoms (starting temperature 3700 to 4300 K) at 82 to 95 K/ps, with its pressure corrected to DFT's, to 45% of their starting temperature, and then to 300 K in a few ps. VASP, in r²SCAN+rVV10 without spin, then relaxed each glass's atoms and volume at 0 K. Springs kept the hot anions from pairing. So fast a quench leaves more disorder than a real glass has, and the composition may really crystallise or unmix.", "cell": "Number 4 of 6. One cell's values scatter about the glass's.", "atoms_in_the_cell": {"Bi": 10, "O": 67, "Ti": 8, "Zr": 18}, "structure": {"method": "A learned potential's quench, last relaxed in r²SCAN+rVV10 by our DFT code.", "cubic_cell_side_angstrom": 11.367, "positions_angstrom": {"Bi": [[10.96, 2.72, 8.26], [9.18, 6.28, 6.73], [3.41, 8.32, 10.18], [9.88, 5.43, 3.35], [5.51, 9.8, 5.72], [0.94, 6.02, 8.8], [7.47, 3.1, 6.76], [6.54, 3.91, 1.97], [4.33, 7.28, 1.95], [7.27, 9.07, 8.91]], "O": [[0.5, 10.17, 8.13], [4.63, 4.65, 4.69], [1.22, 0.67, 4.45], [1.8, 6.23, 10.71], [0.55, 9.7, 2.64], [0.37, 1.13, 9.77], [2.54, 5.55, 6.91], [9.16, 10.09, 8.56], [4.29, 7.6, 5.86], [7.14, 10.23, 7.06], [0.69, 9.33, 5.07], [6.61, 11.01, 10.37], [2.73, 0.48, 10.87], [7.63, 5.4, 5.54], [9.39, 4.09, 7.26], [4.74, 0.93, 0.99], [10.37, 2.59, 1.15], [4.46, 9.86, 0.38], [7.42, 2.65, 3.33], [4.34, 3.1, 2.4], [1.84, 2.93, 2.67], [7.28, 6.33, 10.76], [5.21, 1.81, 9.93], [10.72, 7.44, 8.76], [10.7, 10.56, 0.05], [8.69, 8.77, 10.75], [7.71, 6.9, 8.05], [5.19, 5.42, 7.17], [8.73, 4.76, 1.66], [4.83, 4.92, 10.36], [1.46, 9.55, 10.29], [3.88, 10.32, 9.14], [10.6, 3.5, 3.86], [1.86, 1.02, 7.31], [7.88, 0.96, 5.59], [2.17, 8.21, 1.24], [6.94, 0.33, 1.83], [0.07, 5.9, 2.06], [10.07, 5.19, 10.75], [2.69, 10.48, 5.89], [7.46, 3.15, 0.12], [6.06, 6.67, 3.19], [2.61, 3.14, 5.13], [0.76, 0.94, 1.21], [6.49, 9.13, 1.62], [9.88, 10.46, 5.79], [4.65, 2.06, 6.5], [10.99, 7.84, 0.08], [7.96, 1.4, 8.12], [9.62, 2.57, 9.97], [9.96, 0.58, 3.48], [3.07, 5.75, 2.73], [4.05, 8.93, 3.31], [8.81, 9.94, 2.52], [2.78, 11.02, 2.11], [3.14, 3.46, 8.48], [8.73, 0.69, 11.22], [8.64, 7.26, 2.02], [10.41, 1.1, 7.09], [6.91, 3.75, 8.77], [9.31, 8.06, 4.38], [2.8, 3.15, 11.26], [4.17, 0.17, 4.07], [2.31, 7.66, 8.37], [6.61, 10.38, 3.97], [6.75, 8.11, 5.26], [4.96, 7.36, 8.8]], "Ti": [[4.67, 11.32, 10.68], [8.7, 0.01, 6.96], [3.74, 6.87, 7.37], [3.23, 4.07, 3.43], [10.62, 1.1, 11.24], [0.95, 6.89, 0.84], [9.33, 3.73, 0.15], [4.04, 3.33, 10.0]], "Zr": [[3.81, 3.92, 6.6], [0.05, 1.96, 3.07], [8.02, 10.32, 0.7], [1.3, 10.26, 0.88], [7.5, 8.35, 3.3], [10.71, 9.23, 9.66], [2.87, 1.77, 1.29], [2.0, 11.29, 9.05], [6.29, 5.65, 9.19], [10.34, 9.67, 3.94], [5.09, 10.69, 2.28], [0.51, 11.0, 6.31], [9.03, 6.81, 0.18], [5.83, 6.25, 5.21], [3.17, 1.15, 5.55], [7.95, 0.74, 3.56], [2.32, 10.03, 3.92], [7.32, 1.72, 10.0]]}}, "density": {"method": "The volume that VASP's r²SCAN+rVV10 gave after the learned potential's quench.", "known_error": "It was 4% from the measured density (root mean square) in 45 oxide glasses and dense films.", "g_per_cm3": 5.86}, "thermal_conductivity": {"method": "Calculated by the harmonic theory of Allen and Feldman, in r²SCAN+rVV10 without spin, by our plane-wave PAW DFT code. That relaxed the cell's atoms again at its volume, to 0.003 eV/Å, and found its force constants by perturbation theory, at 500 eV and Γ. They were interpolated to 4×4×4 wavevectors, with the long-ranged forces of the Born charges. A mode's diffusivity sums its couplings to the others by the heat flux, and we gave that sum's delta function a Gaussian's standard deviation of 1.1 meV, which is four spacings of the lower half of the modes. The modes have Bose–Einstein statistics, and the structure is frozen at every temperature. Anharmonicity, the long free paths of sound waves, any electrons' heat and a film's interfaces are left out.", "known_error": "It usually reads low, and it failed its check on films. For about 55 bulk oxide glasses at room temperature, it gave a median 0.8 of the measured value, and 0.65 to 1.1 for eight in ten. About a quarter of those were measured as diffusivities, which we multiplied by our own heat capacities. For 19 oxide and nitride films the median was 0.8 too, but that range was 0.5 to 1.6, and it predicted the changes between one laboratory's films no better than assuming none. In–Zn and In–Ga–Zn oxides read 0.45 to 0.75, and no oxide of Hf or Zr could be checked. Other temperatures are nearly unchecked, and the cold values can be much lower still, as Si₃N₄'s was at 100 K.", "at_300_k_w_per_m_k": 0.719, "along_x_y_and_z_at_300_k_w_per_m_k": [0.714, 0.696, 0.749], "by_temperature_w_per_m_k": {"100 K": 0.339, "150 K": 0.482, "200 K": 0.589, "250 K": 0.665, "300 K": 0.719, "400 K": 0.787, "500 K": 0.824, "600 K": 0.847}}, "dielectric_response": {"method": "Perturbation theory in r²SCAN+rVV10 by our DFT code, on a shifted 2×2×2 mesh, with the ions' part from the harmonic modes at Γ. One soft mode can dominate that part in a cell.", "known_error": "These weren't themselves checked against measurements. In 356 oxide cells both constants were a median 2% above those of a method in VASP, whose static constant erred by about 25% against measured oxides. That one was 1.6 to 1.8 times too high for five of nine films with much La or Zr, and only 0.4 to 0.6 of the four highest measured constants, those of Nb₂O₅, SrTa₂O₆, LaLuO₃ and a bismuth borate.", "electronic_dielectric_constant": 4.74, "static_dielectric_constant": 21.4, "mean_born_charges_e": {"Bi": 4.12, "O": -2.55, "Ti": 4.62, "Zr": 5.16}}, "run_times": ["r²SCAN+rVV10 relaxation, perturbation theory with a field and Allen–Feldman sums in our DFT code (103 atoms): 832 s on 16 vCPUs (AMD EPYC)."]}